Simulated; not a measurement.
{"formula": "ScMgPdGa", "space_group": "F-43m", "property": "core-level shift in X-ray photoemission", "of": {"line": "Pd 3d", "reference": "palladium, in space group 225"}, "method": {"name": "r²SCAN without spin–orbit coupling, with a core electron lifted to the Fermi level on one atom in a supercell of 32 atoms, and the valence electrons relaxed (ΔSCF). Our own script subtracts the reference crystal's result", "program": "VASP 6.6.1", "known_error": "In our tests on 43 lines of metals it missed the measured shifts by 0.3 eV on average, and Pd's and Pt's in intermetallics were about 0.6 too high."}, "notes": ["A positive shift is a higher binding energy than the reference's. The initial-state part is from the level's depth in the ground state, and the screening part is positive where the hole is screened less well than in the reference. Satellites, vibrations and surfaces are left out.", "The level's depth is from the crystal's own cell, and the screening part from two runs of the supercell with the same settings, with the hole and without. There the hole's atom is a species of its own, and the others may have softer PAW files.", "The reference was calculated at its measured structure."], "values": {"binding_energy_from_the_fermi_level_eV": 336.36, "binding_energy_shift_eV": 1.28, "initial_state_part_eV": 0.64, "screening_part_eV": 0.65, "counted_from": "the Fermi level", "reference_counted_from": "the Fermi level"}, "structure": {"cell": {"a": 6.53}, "sites": [["Sc", "4a", 0, 0, 0], ["Mg", "4b", 0.5, 0.5, 0.5], ["Pd", "4c", 0.25, 0.25, 0.25], ["Ga", "4d", 0.75, 0.75, 0.75]], "relaxed_in": "r²SCAN", "starting_structure": "a calculated one from the Alexandria database"}, "ground_state": {"method": "r²SCAN", "program": "our DFT code", "energy_above_hull_meV_per_atom": 45, "magnetic_order": "none"}, "run_times": {"this_property": ["VASP, r²SCAN ground state with its core levels, 2 runs: 15 s (1 atom, 24×24×24 k-mesh) and 51 s (4 atoms, 15×15×15 k-mesh) on 16 vCPUs.", "VASP, r²SCAN ΔSCF core-level binding energy from a ground state and a core-hole run, 2 runs (4×4×4 k-mesh): 3.2 min (32 atoms) and 4.9 min (27 atoms) on 16 vCPUs (AMD EPYC).", "Together these used 2.5 vCPU-hours.", "Its runs, timed or not, include those on its reference."]}}